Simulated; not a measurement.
{"formula": "CaSb4Te7", "space_group": "P-3m1", "property": "Seebeck coefficient against doping and temperature", "of": {"carriers": "electrons"}, "method": {"name": "Boltzmann equation at a constant relaxation time, on r²SCAN's bands with spin–orbit coupling and without rVV10", "program": "The DFT code and BoltzTraP2 26.3.1", "known_error": "In our tests on six undoped semimetals at 300 K, it had the wrong sign in four, and missed the measured coefficients by 9 to 177 μV/K. In later tests with the DFT code on ScAs and WSi₂, whose bands overlap by over 1 eV, it had the right signs, and missed their small coefficients by up to 7 μV/K. In our tests on 18 doped crystals with gaps under 1 eV in r²SCAN, it missed 76 measured coefficients by 24 μV/K in the median, and nine in ten by under 100."}, "notes": ["BoltzTraP2 interpolated the bands from 37 k-points that symmetry leaves distinct, and misses further points near the edges by about 16 meV.", "Each mass is that of one parabolic band with as many electrons and the same conductivity or Seebeck coefficient. Those are of the electrons alone, and count the undoped crystal's own among them.", "While one sign of carrier conducts, the coefficient depends on how the relaxation time changes with energy, and not on its length. The second set of values has scattering in proportion to the density of states, which in doped crystals missed measurements by more, nearly always falling short, and sometimes had the wrong sign.", "Doping only moves the Fermi level in the static crystal's bands, which is crude at 10²¹ per cm³. Phonon drag and polarons are left out, and whether the crystal can be so doped or so heated isn't calculated.", "The remaining notes are on the crystal's structure and ground state.", "Without spin–orbit coupling, a narrow gap in r²SCAN+rVV10 of a compound of Sb, Te, Hg or Tl can be too wide as well as too narrow.", "With spin–orbit coupling a gap in r²SCAN+rVV10 is usually too narrow, so it needn't be nearer the real one than the gap without."], "caution": "Some of these results are doubtful; see the notes after them.", "structure": {"cell": {"a": 4.317, "c": 24.433}, "sites": [["Ca", "1a", 0, 0, 0], ["Sb", "2d", "1/3", "2/3", 0.1604], ["Sb", "2d", "1/3", "2/3", 0.4197], ["Te", "1b", 0, 0, 0.5], ["Te", "2c", 0, 0, 0.2282], ["Te", "2d", "1/3", "2/3", 0.6491], ["Te", "2d", "1/3", "2/3", 0.9218]], "relaxed_in": "r²SCAN+rVV10", "starting_structure": "a calculated one, made by putting other elements into a structure from the Materials Project or the Crystallography Open Database and relaxing it with the learned potential PET-OMat"}, "values": {"seebeck_coefficient_microvolt_per_K": null}, "ground_state": {"method": "r²SCAN+rVV10", "program": "dft", "energy_above_hull_meV_per_atom": 21, "magnetic_order": "none"}, "notes_on_the_results": {"notes": ["The interpolation misses further points near the edges by about 16 meV, which is more than our check allows. So the figures are only a guide, and aren't counted as this crystal's values.", "The undoped crystal's own electrons and holes change the coefficient by 10 μV/K or more up to 10¹⁸ per cm³ at 300 K, up to 10¹⁹ at 600 K and up to 10¹⁹ at 900 K, and the second set's often at heavier doping and lower temperature too. Those values hang on the gap, and on giving electrons and holes the same relaxation time. r²SCAN usually makes a gap too narrow. HSE06 gives these bands a gap of 0.17 eV.", "The bands have a gap of 0.04 eV, against a gap of 0.47 eV without spin–orbit coupling. A narrow gap or an overlap can change much with the method, and these results with it.", "Within 0.3 eV of their bottom, the conduction bands have minima at Γ (one valley).", "The undoped values hang on the gap, and the coefficient above all on the assumption that electrons and holes have the same relaxation time. At 300 K the two sets disagree even in its sign, so the bands alone don't settle it.", "A null Seebeck coefficient at one doping is where the Fermi level would lie over 0.5 eV beyond the gap, which wasn't calculated.", "The values without an axis are for grains of all orientations side by side. It can conduct under 5% as well along c as it does at best, so the coefficient there is of little use, and a few carriers of the other sign can set it.", "The highest power factor is sought among the dopings of 10¹⁷ to 10²¹ per cm³ that give the coefficient the carriers' own sign, and leave the Fermi level within 0.5 eV of the gap. At 600 and 900 K it is still rising at one of those limits. At 600 K its coefficient is under 100 μV/K in size, so the carriers' own conduction of heat would leave a poor thermoelectric."]}, "run_times": {"this_property": ["r²SCAN single point, 2 runs (12 atoms): 9 s (27 k-points) and 19 s (144 k-points) on 4 vCPUs (AMD EPYC).", "r²SCAN single point with band energies (12 atoms, 98 k-points, bands at 71 k-points): 15 s on 16 vCPUs (AMD EPYC).", "r²SCAN single point with band energies (12 atoms, 98 k-points, bands at 4 k-points): 14 s on 4 vCPUs (AMD EPYC).", "r²SCAN+SOC single point with band energies, 2 runs (12 atoms, 98 k-points): 45 s (bands at 19 k-points) and 51 s (bands at 5 k-points) on 4 vCPUs.", "r²SCAN+SOC single point with band energies, 2 runs (12 atoms, 98 k-points): 3 s (bands at 10 k-points) and 3 s (bands at 27 k-points) on one H100 GPU.", "BoltzTraP2, band interpolation and Boltzmann transport (12 atoms, 13 bands, 37 irreducible k-points): 9 s on 4 vCPUs (AMD EPYC).", "BoltzTraP2, band interpolation and search for valleys (12 atoms, 13 bands, 37 irreducible k-points): 5 s on 4 vCPUs (AMD EPYC).", "Together these used 14 vCPU-minutes and 6 s of an H100."]}}